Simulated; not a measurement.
{"formula": "BiZn2VO6", "space_group": "P-1", "property": "point defect", "of": {"defect": "Bi vacancy"}, "method": {"name": "r²SCAN supercell at one k-point, searched from several starting structures in PBEsol, corrected for its size, and set against HSE06's band edges", "program": "VASP 6.6.1, with our DFT code for the band edges and the permittivity, and pydefect 0.10.1 for the correction", "known_error": "This sort of defect wasn't checked systematically, but donors' levels deeper than 0.1 eV were 0.4 eV from measured ones on average, and anion vacancies' 0.6 eV, and localised holes were up to 0.8 eV too deep; formation energies were 0.5 eV off for Schottky and Frenkel pairs, nearly all in halides, and a like calculation of neutral oxygen vacancies was 0.8 eV off."}, "notes": ["Charges from +3 to −3 were calculated, in a supercell of 80 atoms whose images lie 10.5 Å apart. There, at one mean-value k-point, away from Γ, VASP relaxed 48 defect structures with PBEsol, and then, with r²SCAN, the best at each charge that the defect held. A relaxation stops, often at its first step in the second functional, once it is predicted to gain under 4 meV more in the first or 8 meV in the second, and that gain is counted. One that runs out of steps may have up to 50 meV left. The size correction (after Kumagai and Oba) uses a static permittivity of 12.7 to 18.4 by axis.", "At a charge of −1 or above, the vacancy's holes can bond the anions around it in many ways. So further starting structures brought those anions together, or moved one towards the empty site. The most promising new structures, if any, were also relaxed in r²SCAN, and count where it finds them clearly lower. A still lower one isn't ruled out."], "caution": "Some of these results are doubtful; see the notes after them.", "values": {"host_band_gap_eV": 4.05, "stable_charges": [1, 0, -2, -3], "transition_levels": [{"charges": "+1/0", "above_valence_band_eV": 1.4, "below_conduction_band_eV": 2.64}, {"charges": "0/-2", "above_valence_band_eV": null, "below_conduction_band_eV": null}, {"charges": "-2/-3", "above_valence_band_eV": 2.05, "below_conduction_band_eV": 1.99, "kind": "hole localised at the defect"}], "formation_energy_with_fermi_level_at_valence_band_top_eV": {"+1": 2.99, "0": 4.39, "-1": 6.11, "-2": 7.36, "-3": 9.41}, "formation_energy_with_fermi_level_in_mid_gap_eV": 3.31, "growth_for_these_energies": {"favours_the_defect": "most", "chemical_potentials_from_elements_at_0_K_eV": {"Bi": -1.97}, "in_equilibrium_with": ["O₂ gas at 1000 K and 1 bar", "solid ZnO from the Materials Project", "solid BiVO₄ from the Materials Project", "solid Zn₃V₂O₈ from the Materials Project"]}, "opposite_growth": {"chemical_potentials_from_elements_at_0_K_eV": {"Bi": 0.0}, "in_equilibrium_with": ["elemental Bi"], "adds_to_formation_energy_eV": 1.97}, "unpaired_electrons": {"+1": 2, "0": 1, "-2": 1, "-3": 0}, "capture_of_a_carrier": {"charge_before": -2, "captures": "electron", "zero_phonon_line_eV": 1.99, "relaxation_energy_eV": 1.12, "mean_phonon_energy_meV": 36, "huang_rhys_factor": 31.3, "classical_barrier_to_nonradiative_capture_eV": 0.17, "emission_peak_if_radiative_eV": 0.87, "emission_width_at_300_K_eV": 0.61}}, "structure": {"cell": {"a": 5.725, "b": 6.863, "c": 6.897, "alpha": 80.32, "beta": 79.11, "gamma": 80.56}, "sites": [["Bi", "2i", 0.2157, 0.2963, 0.2147], ["Zn", "2i", 0.2762, 0.9082, 0.5885], ["Zn", "2i", 0.2792, 0.3876, 0.6719], ["V", "2i", 0.2284, 0.8052, 0.1148], ["O", "2i", 0.009, 0.3131, 0.8941], ["O", "2i", 0.135, 0.6605, 0.6209], ["O", "2i", 0.1393, 0.9848, 0.279], ["O", "2i", 0.3373, 0.9058, 0.8823], ["O", "2i", 0.3581, 0.1904, 0.494], ["O", "2i", 0.4448, 0.6222, 0.1944]], "relaxed_in": "r²SCAN", "starting_structure": "a calculated one from the Materials Project"}, "ground_state": {"method": "r²SCAN", "program": "our DFT code", "energy_above_hull_meV_per_atom": 3, "magnetic_order": "none"}, "notes_on_the_results": {"notes": ["Aligned by the mean electrostatic potential, HSE06's valence-band top lies 0.59 eV below r²SCAN's, and its conduction-band bottom 0.47 eV above r²SCAN's, whose gap is 2.99 eV with the supercell's settings. These values leave out spin–orbit coupling, which narrows the ground state's gap by 0.03 eV. Unless it is said below, a deep level stays put while those edges move, so its depth changes by that edge's shift.", "The level (0/−2) isn't settled, since if the localised hole comes out too deep, it comes out too near the valence band. The crossing (0/−3) doesn't depend on that, and lies 1.67 eV above the valence-band top. At the level (−2/−3) the hole is localised on a single O (one with 3 Zn neighbours). Its energy is taken from the orbital that it empties, in the distorted cell with that orbital filled, since r²SCAN would spread it out, and moves with the valence-band top from r²SCAN to HSE06.", "At a charge of −3, one O atom nearby moves 1.0 Å away from the site, and then has 3 Zn at 1.87 to 2.05 Å. At a charge of 0, with one unpaired electron and 93% of the atoms' spin on two O, one O atom nearby moves 2.4 Å, and then has 1 O at 1.34 Å. At a charge of +1, with two unpaired electrons and 94% of the atoms' spin on two O, one O atom nearby moves 1.2 Å towards the site, and then has 1 O at 1.23 Å, while one other O atom moves 0.9 Å towards the site. At a charge of −2 the defect has the localised hole. 79% of its orbital is on one O. The O's 3 bonds to Zn, of 1.87 to 2.05 Å, change by between −0.01 and +1.16 Å. The O moves 0.73 Å relative to those neighbours.", "These energies put the crystal 3 meV per atom above its competing phases of other formulas, which is within the functional's error, so it is taken as level with them, which narrows the chemical potentials' range or fixes them.", "At a charge of −2 the defect can capture an electron from the conduction-band bottom, which frees 1.99 eV. The atoms then move, by 7.0 amu^½ Å in mass-weighted distance, and give 1.12 eV to phonons, so the emission peaks at 0.87 eV. Of that relaxation, 0.44 eV is the correction for the cell's size, mostly for the ions' polarisation beyond it. The motion and its forces are only those within the cell. By the forces that set off that motion, the phonons' mean energy is 36 meV, and so the Huang–Rhys factor is 31. That makes the band 0.47 eV wide at half its height in the cold, and 0.61 eV at 300 K. The two states' parabolas cross 0.17 eV up, which is the classical barrier to capture without light. Any error in HSE06's gap passes into these energies. Stiff modes rule the phonons' mean energy, so the Huang–Rhys factor is a lower bound. The electron is taken from its band's edge, though by this method it first traps itself in this crystal, by 0.60 eV, which would lower the zero-phonon line by as much. In our tests in GaN, this method's emission peaks were 0.15 to 0.9 eV too low.", "By this method a hole also traps itself in the perfect crystal, by 0.45 eV, so no more than the rest of its depth binds it to the defect.", "These numbers aren't settled, and are only for information. Counted from the valence-band top, the runs put the level (0/−2) at 1.48 eV.", "O₂ is taken as no richer than at 1000 K and 1 bar, and all else is at 0 K. With the Fermi level less than 0.91 eV below the conduction-band bottom its energy is below zero, so it would form until it had pushed the Fermi level back.", "The size correction reaches 2.0 eV, so the energy at a charge of −3 is less sure. Each charge's spin was chosen at a k-point that splits degenerate levels, and in PBEsol unless another came close there, so a higher one may be the true one. Only the nearest neighbours are listed, so longer bonds may be left out. In such a compound of Bi and V, HSE06's gap may be too wide as well as too narrow, and the levels' depths err with it. The edges' error also passes into the formation energies of charged states, and of those with a shallow or localised carrier.", "The remaining notes are on the crystal's structure and ground state.", "Without spin–orbit coupling, a wide gap in r²SCAN of an oxide of Bi is typically within about 10% of the measured edge of absorption."]}, "run_times": {"this_property": ["Our DFT code, r²SCAN single point (20 atoms, 36 k-points): 10 s on 4 vCPUs (Intel Xeon Platinum 8488C).", "Our DFT code, HSE06 single point with band energies (20 atoms, 30 k-points, bands at 5 k-points): 3.4 min on 16 vCPUs (Intel Xeon).", "Our DFT code, r²SCAN single point with band energies (20 atoms, 80 k-points, bands at 4 k-points): 7 s on 16 vCPUs (Intel Xeon).", "Our DFT code, r²SCAN DFPT Γ-point phonons, permittivity and Born charges with their ground state (20 atoms, 36 k-points, further k-points of its own for the field's response): 37 s on 16 vCPUs (AMD EPYC).", "pydefect, finite-size charge corrections, 61 runs: 1 to 4 s each on 4 vCPUs, summing to 2.0 min.", "Its runs, timed or not, include those on the perfect crystal, and any on an element, but not those behind its hull of competing phases."]}}